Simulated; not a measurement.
{"material": "amorphous SiO₂/largely crystalline HfO₂ with an oxide layer of 75% Ti and 25% Lu", "family": "dipole layers between amorphous silica and largely crystalline hafnia", "design": {"dopant": "Ti", "codopant": "Lu", "share": 25}, "added_cations_1e14_per_cm2": {"Lu": 1.81, "Ti": 5.44}, "method": "Learned potentials made this structure. NEP89 quenched the two films, and PET-MAD relaxed them, and then, with every mass set to 25 u, melted the middle of the stack at 5000 K, held it at 3200 K for 4.5 ps, cooled it to 1400 K in 9 ps and then to 100 K, and relaxed it. r²SCAN at 500 eV (PAW, Γ point, dipole correction) then relaxed it for up to 12 steps, towards 0.12 eV/Å. Atoms tagged 0 stayed where the potentials put them, and those tagged 2 moved as one body. The undoped stacks' and crystalline oxides' values were calculated beforehand in the DFT code, with the same PAW files. A threshold shift is the vacuum step of a blank, which is the same stack with a layer of HfO₂, less this stack's.", "check_against_measurements": "This method missed its check: for six elements, differences between mean shifts were 0.32 V off, where 0.25 was allowed and predicting no change gives 0.44. That supports a large change's direction, and not its size. The other quantities are unchecked. No measured shift was compared for Lu. Measured with Ti alone, in other stacks: about +0.25 V for 1 nm of its oxide (Maeng et al., Applied Physics Letters 96, 082905, 2010).", "limits": "There is no silicon channel, gate metal or fixed charge, and the layer was put at the interface by hand. The potentials have no explicit long-range electrostatics. PET-MAD's energies favour large dipoles more than r²SCAN's do, so it probably exaggerates differences between layers. The slab's free faces can set its gap. The melt's height is fixed by an assumed volume for each oxide, which the added thickness mostly repeats.", "note": "This is one small glass. Its step scatters from glass to glass by 0.6 to 1.2 V, depending on the layer, so only the mean of many is a prediction. A state's shares are as the DFT code divides it among the atoms, and another division would give other shares.", "zero_of_the_shifts": "The blank only adds HfO₂ to HfO₂, which should shift nothing, yet its vacuum step lies 0.26 ± 0.05 V from that of the stack with no layer, for an unknown cause. So the zero of these shifts is unsure by about that much, and those from the blank were mostly more negative than the measured ones. This layer's mean shift is negative from the blank and positive from the stack with no layer, so the calculation doesn't show which way it moves a threshold.", "threshold_shift_of_all_cells_V": {"mean": -0.099, "standard_error": 0.064, "cells": 126, "mean_from_the_stack_with_no_layer": 0.167}, "r2SCAN": {"vacuum_step_hafnia_less_silica_eV": -1.342, "slab_gap_eV": 3.385, "highest_filled_state_shares": {"O": 0.94, "Si": 0.02, "Hf": 0.01, "Ti": 0.02, "Lu": 0.02}, "lowest_empty_state_shares": {"O": 0.2, "Si": 0.0, "Hf": 0.04, "Ti": 0.76, "Lu": 0.0}, "threshold_shift_V": 0.546, "largest_force_left_eV_per_angstrom": 0.428, "dopants": {"Lu": {"effective_coordination_number": 4.31, "oxygen_bond_angstrom": 2.152, "share_of_its_oxygens_on_Si": 0.62, "share_of_its_oxygens_on_Hf": 0.38}, "Ti": {"effective_coordination_number": 4.43, "oxygen_bond_angstrom": 1.877, "share_of_its_oxygens_on_Si": 0.22, "share_of_its_oxygens_on_Hf": 0.65}}, "Si_O_Si_bridges": 41, "oxygens_on_one_Si": 14, "O_O_bonds": 0}, "structure_from_the_learned_potentials": {"cell_angstrom": [10.5, 10.5, 29.0], "elements": "O Si O O Si O O O Si O O O Si Si O O Si O O Si Si Si O O O O O O O Si Si O O Si O Si Si O Si O O O O O O O Si O O Si O Si O Si O Si O O O Si O O O Si O O Si Si O O O O O O Hf O O Hf O Hf O Hf O O Hf O O O O O O Hf O O Hf Hf O O Hf O Hf O O O O O O Hf Hf Hf O Hf O Hf Hf O Hf O O O O Hf O O O Hf Hf O O Hf O O O Hf O O Hf O O O Hf O O O O O O O Ti O Ti Ti O Ti O O O O O O Ti Ti O O Lu O Lu", "tags": "11101001111001111000000001101101110011010000100011111010011010010000101122212222121121212211212111112211211111222112112211221221122212111222122111111111111111111111111", "positions_angstrom": [[0.762, 9.201, 11.989], [10.221, 10.294, 11.457], [5.9, 6.07, 9.306], [5.727, 4.44, 7.481], [2.143, 8.363, 11.685], [9.86, 3.636, 6.082], [4.069, 10.345, 7.82], [7.372, 7.749, 10.454], [3.55, 2.122, 11.545], [7.024, 3.96, 9.937], [5.582, 7.382, 12.383], [3.89, 1.062, 5.478], [5.192, 7.603, 6.266], [6.138, 0.934, 11.007], [0.662, 5.489, 10.432], [3.172, 5.872, 9.412], [1.627, 6.428, 9.492], [2.062, 2.992, 5.83], [9.553, 6.292, 6.24], [6.739, 4.906, 8.639], [4.602, 10.347, 6.275], [10.162, 10.208, 6.708], [0.714, 2.523, 8.018], [4.682, 3.587, 5.394], [3.867, 2.398, 7.736], [7.573, 6.738, 14.024], [2.516, 1.604, 12.7], [0.279, 1.008, 5.91], [8.981, 2.424, 9.219], [8.401, 8.579, 9.532], [3.622, 2.554, 6.117], [1.812, 7.937, 10.086], [5.015, 1.545, 11.981], [5.958, 8.289, 11.088], [6.201, 0.14, 6.443], [4.479, 6.776, 9.109], [9.201, 6.669, 14.069], [0.298, 1.114, 10.566], [4.22, 1.172, 8.762], [3.241, 1.437, 10.052], [7.399, 4.626, 5.506], [4.439, 8.884, 5.568], [8.222, 4.952, 7.953], [5.248, 6.187, 5.471], [5.705, 1.163, 9.438], [1.017, 6.368, 7.947], [5.783, 4.693, 5.889], [9.318, 7.638, 8.575], [9.701, 6.197, 12.577], [10.428, 4.986, 11.803], [3.222, 9.434, 12.277], [3.332, 6.532, 18.825], [9.605, 0.469, 12.808], [8.778, 4.847, 6.406], [6.252, 9.86, 11.353], [7.301, 9.563, 6.945], [8.658, 9.953, 6.167], [1.0, 4.261, 12.81], [2.376, 6.918, 12.373], [10.303, 7.266, 7.331], [7.519, 1.763, 11.274], [10.142, 0.188, 8.262], [4.367, 7.405, 7.636], [8.2, 3.016, 10.502], [7.586, 9.566, 8.548], [0.325, 8.695, 6.677], [10.347, 1.604, 9.029], [0.586, 2.57, 6.402], [9.316, 3.773, 11.471], [6.732, 8.081, 6.543], [9.18, 9.532, 10.54], [4.682, 8.061, 10.102], [8.73, 9.404, 21.592], [5.23, 6.682, 21.791], [1.731, 8.156, 23.177], [6.795, 8.088, 19.478], [3.472, 1.76, 23.601], [10.477, 0.319, 22.071], [5.223, 4.152, 21.594], [10.477, 5.568, 22.078], [5.619, 4.965, 17.687], [5.232, 8.155, 23.181], [3.394, 3.119, 19.184], [1.623, 1.916, 17.82], [6.978, 0.318, 22.078], [3.514, 0.064, 19.953], [6.976, 1.757, 23.606], [3.389, 7.968, 19.658], [10.48, 9.451, 23.544], [1.728, 6.681, 21.789], [2.668, 8.681, 14.799], [8.729, 3.885, 19.486], [1.727, 1.432, 21.785], [9.86, 2.403, 15.057], [8.724, 2.904, 23.182], [1.818, 9.369, 19.489], [10.333, 2.614, 19.7], [0.304, 7.982, 19.41], [9.023, 3.839, 16.082], [10.429, 10.31, 16.66], [1.725, 2.903, 23.178], [6.983, 9.451, 23.554], [7.024, 2.705, 19.773], [5.441, 8.875, 14.628], [3.48, 7.012, 23.601], [0.252, 4.229, 17.483], [3.769, 7.04, 17.342], [5.252, 3.828, 19.423], [10.196, 1.157, 18.042], [3.549, 1.574, 17.139], [10.477, 1.757, 23.602], [3.478, 5.568, 22.076], [8.729, 6.682, 21.79], [9.738, 10.057, 14.841], [1.452, 3.684, 19.124], [8.727, 1.434, 21.789], [10.456, 6.279, 18.041], [10.26, 5.266, 19.918], [3.482, 9.454, 23.552], [10.481, 7.009, 23.605], [4.76, 5.584, 14.543], [8.914, 8.927, 19.479], [5.235, 9.402, 21.596], [5.228, 1.43, 21.792], [7.013, 5.286, 19.935], [8.731, 8.155, 23.179], [6.977, 5.567, 22.079], [8.546, 2.418, 17.754], [1.929, 5.737, 18.734], [3.477, 0.318, 22.075], [6.968, 4.2, 23.555], [1.734, 9.403, 21.591], [9.578, 5.522, 15.157], [5.224, 2.906, 23.18], [6.598, 0.208, 19.999], [0.071, 10.489, 19.778], [5.138, 9.336, 19.501], [8.719, 4.154, 21.597], [6.982, 7.008, 23.606], [1.725, 4.152, 21.595], [7.029, 6.505, 18.191], [10.47, 4.2, 23.552], [3.473, 4.203, 23.552], [7.815, 10.148, 15.503], [3.595, 3.729, 11.584], [8.428, 10.474, 18.354], [5.596, 10.104, 17.644], [7.011, 3.824, 15.603], [5.85, 7.146, 14.142], [4.154, 5.574, 19.823], [2.836, 10.375, 13.944], [6.384, 9.278, 16.101], [8.804, 7.541, 18.037], [5.332, 4.367, 15.933], [6.528, 7.48, 16.475], [1.144, 0.339, 14.359], [3.912, 3.273, 16.097], [9.745, 8.148, 14.421], [5.416, 2.13, 17.957], [3.703, 0.668, 15.403], [6.975, 1.295, 18.525], [2.513, 8.231, 16.482], [2.543, 9.703, 17.626], [8.495, 5.121, 17.813], [3.042, 5.113, 12.972], [1.014, 7.331, 16.72], [0.466, 2.14, 13.272]]}, "structure_after_r2SCAN": {"cell_angstrom": [10.5, 10.5, 29.0], "elements": "O Si O O Si O O O Si O O O Si Si O O Si O O Si Si Si O O O O O O O Si Si O O Si O Si Si O Si O O O O O O O Si O O Si O Si O Si O Si O O O Si O O O Si O O Si Si O O O O O O Hf O O Hf O Hf O Hf O O Hf O O O O O O Hf O O Hf Hf O O Hf O Hf O O O O O O Hf Hf Hf O Hf O Hf Hf O Hf O O O O Hf O O O Hf Hf O O Hf O O O Hf O O Hf O O O Hf O O O O O O O Ti O Ti Ti O Ti O O O O O O Ti Ti O O Lu O Lu", "tags": "11101001111001111000000001101101110011010000100011111010011010010000101122212222121121212211212111112211211111222112112211221221122212111222122111111111111111111111111", "positions_angstrom": [[0.822, 9.273, 11.974], [10.269, 10.35, 11.423], [5.899, 6.068, 9.31], [5.727, 4.44, 7.481], [2.14, 8.384, 11.539], [9.86, 3.636, 6.082], [4.069, 10.345, 7.82], [7.402, 7.752, 10.428], [3.56, 2.146, 11.482], [7.0, 3.937, 9.923], [5.582, 7.224, 12.201], [3.89, 1.062, 5.478], [5.192, 7.603, 6.266], [6.135, 0.913, 10.988], [0.669, 5.444, 10.398], [3.17, 5.882, 9.434], [1.619, 6.41, 9.471], [2.062, 2.992, 5.83], [9.553, 6.292, 6.24], [6.739, 4.906, 8.639], [4.602, 10.347, 6.275], [10.162, 10.208, 6.708], [0.714, 2.523, 8.018], [4.682, 3.587, 5.394], [3.867, 2.398, 7.736], [7.464, 6.716, 13.988], [2.504, 1.588, 12.6], [0.279, 1.008, 5.91], [8.965, 2.396, 9.214], [8.429, 8.604, 9.53], [3.622, 2.554, 6.117], [1.73, 7.957, 9.985], [4.999, 1.534, 11.954], [5.964, 8.27, 11.02], [6.201, 0.14, 6.443], [4.479, 6.776, 9.109], [9.083, 6.784, 13.848], [0.351, 1.133, 10.529], [4.22, 1.172, 8.762], [3.226, 1.452, 10.023], [7.399, 4.626, 5.506], [4.439, 8.884, 5.568], [8.222, 4.952, 7.953], [5.248, 6.187, 5.471], [5.705, 1.172, 9.427], [1.017, 6.368, 7.947], [5.783, 4.693, 5.889], [9.318, 7.638, 8.575], [9.597, 6.23, 12.4], [10.377, 4.976, 11.739], [3.271, 9.484, 11.953], [2.998, 6.808, 18.33], [9.71, 0.594, 12.774], [8.778, 4.847, 6.406], [6.264, 9.841, 11.305], [7.301, 9.563, 6.945], [8.658, 9.953, 6.167], [0.914, 4.281, 12.813], [2.343, 6.949, 12.243], [10.303, 7.266, 7.331], [7.508, 1.745, 11.275], [10.142, 0.188, 8.262], [4.367, 7.405, 7.636], [8.173, 2.994, 10.485], [7.586, 9.566, 8.548], [0.325, 8.695, 6.677], [10.347, 1.604, 9.029], [0.586, 2.57, 6.402], [9.275, 3.769, 11.442], [6.732, 8.081, 6.543], [9.195, 9.557, 10.567], [4.686, 8.105, 10.028], [8.452, 9.696, 20.971], [4.952, 6.974, 21.17], [1.453, 8.448, 22.556], [6.517, 8.411, 18.817], [3.194, 2.052, 22.98], [10.199, 0.611, 21.45], [4.945, 4.444, 20.973], [10.199, 5.86, 21.457], [5.385, 5.242, 17.074], [4.954, 8.447, 22.56], [3.193, 3.36, 18.651], [1.482, 2.018, 17.363], [6.7, 0.61, 21.457], [3.243, 0.377, 19.337], [6.698, 2.049, 22.985], [3.015, 8.26, 19.103], [10.202, 9.743, 22.923], [1.45, 6.973, 21.168], [2.869, 8.607, 14.336], [8.45, 4.171, 18.919], [1.449, 1.724, 21.164], [9.791, 2.274, 15.181], [8.446, 3.196, 22.561], [1.492, 9.75, 18.824], [10.061, 2.856, 19.13], [0.071, 8.269, 18.761], [8.747, 4.0, 15.673], [10.246, 10.245, 16.594], [1.447, 3.195, 22.557], [6.705, 9.743, 22.933], [6.699, 2.999, 19.228], [5.503, 9.115, 13.814], [3.202, 7.303, 22.98], [-0.006, 4.343, 17.013], [3.565, 7.24, 16.876], [5.005, 4.154, 18.836], [9.975, 1.574, 17.378], [3.46, 1.606, 16.643], [10.199, 2.048, 22.981], [3.2, 5.86, 21.455], [8.451, 6.974, 21.169], [9.615, 10.142, 14.719], [1.239, 3.892, 18.64], [8.449, 1.726, 21.168], [10.207, 6.49, 17.388], [9.957, 5.566, 19.306], [3.204, 9.746, 22.931], [10.203, 7.301, 22.984], [4.667, 5.641, 14.346], [8.741, 9.262, 18.799], [4.957, 9.694, 20.975], [4.95, 1.722, 21.171], [6.736, 5.624, 19.304], [8.453, 8.447, 22.558], [6.699, 5.859, 21.458], [8.213, 2.772, 17.266], [1.645, 5.94, 18.154], [3.199, 0.61, 21.454], [6.69, 4.492, 22.934], [1.456, 9.695, 20.97], [9.595, 5.731, 14.978], [4.946, 3.198, 22.559], [6.29, 0.495, 19.415], [-0.224, 10.785, 19.246], [4.837, 9.613, 18.904], [8.441, 4.446, 20.976], [6.704, 7.3, 22.985], [1.447, 4.444, 20.974], [6.751, 6.848, 17.556], [10.192, 4.492, 22.93], [3.195, 4.495, 22.931], [7.631, 10.407, 15.104], [3.575, 3.74, 11.561], [8.157, 10.894, 17.81], [5.292, 10.651, 17.171], [6.849, 3.84, 15.03], [5.749, 7.249, 14.003], [3.854, 5.854, 19.279], [2.93, 10.355, 13.621], [5.936, 9.837, 15.375], [8.554, 7.797, 17.392], [5.144, 4.213, 15.548], [6.034, 8.025, 15.984], [1.274, 0.296, 14.404], [3.567, 3.22, 15.372], [9.531, 8.308, 14.1], [5.236, 2.64, 17.176], [4.109, 0.53, 14.964], [6.684, 1.571, 17.973], [2.404, 8.416, 16.001], [2.548, 9.969, 17.034], [8.203, 5.369, 17.197], [3.006, 5.153, 12.928], [0.86, 7.58, 16.162], [0.603, 2.142, 13.392]]}, "run_times": ["melt and quench of 2 cells with the learned potential PET-MAD, 64 runs (167 atoms): 2,076 to 5,847 s each on 4 vCPUs (AMD EPYC, Intel Xeon).", "r²SCAN relaxation, 128 runs (167 atoms): 122 to 1,165 s each on 16 vCPUs (AMD EPYC, Intel Xeon).", "HSE06 single point, 4 runs (167 atoms): 754 to 1,381 s each on 16 vCPUs (Intel Xeon)."]}